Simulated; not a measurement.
{"formula": "Na2SrSnS4", "space_group": "R3c", "property": "Mössbauer parameters", "of": {"nucleus": "119Sn"}, "method": {"name": "r²SCAN", "program": "dft", "known_error": "In our tests its isomer shifts missed 27 measured ones by 0.12 mm/s on average, and its splittings were typically a quarter off, and too large for tin(II)."}, "notes": ["The parameters are for atoms at rest. Velocities are for the γ ray of 23.87 keV. The splitting has the sign of eQVzz, for the excited level's tabulated quadrupole moment Q of −132 mb (Stone, IAEA, INDC(NDS)-0833, 2021).", "The isomer shift is against CaSnO₃ or SnO₂, from the density at the nucleus by a straight line that is fitted to the measured shifts of 27 sites. How well it ranks similar crystals hasn't been tested.", "Spin–orbit coupling is left out, which can move the gradients at and beside Sn. In our tests it moved some heavy elements' by next to nothing, and Bi's in Bi₂Se₃ by over half.", "Where the asymmetry is near 1, the signs and Vzz's axis say little.", "The remaining notes are on the crystal's structure and ground state.", "The gap in r²SCAN is typically 20 to 30% too narrow, by our tests."], "values": {"sites": {"Sn": {"isomer_shift_mm_per_s": 1.24, "quadrupole_splitting_mm_per_s": 0.44, "Vzz_1e21_V_per_m2": 4.58, "asymmetry": 0.98}}}, "structure": {"cell": {"a": 23.924, "c": 7.146}, "sites": [["Na", "18b", 0.0041, 0.4636, 0], ["Na", "18b", 0.0682, 0.359, 0.8117], ["Sr", "18b", 0.1444, 0.011, 0.2661], ["Sn", "18b", 0.003, 0.191, 0.7658], ["S", "18b", 0.0039, 0.2589, 0.5167], ["S", "18b", 0.0088, 0.0999, 0.6562], ["S", "18b", 0.0786, 0.2557, 0.0003], ["S", "18b", 0.1882, 0.4269, 0.6158]], "relaxed_in": "r²SCAN", "starting_structure": "a measured one from the Crystallography Open Database"}, "ground_state": {"method": "r²SCAN", "program": "dft", "energy_above_hull_meV_per_atom": 19, "magnetic_order": "none"}, "notes_on_the_results": {"notes": ["At Sn the asymmetry is so near 1 that the quadrupole splitting and Vzz have no sign.", "By Löwdin's projections, Sn's valence shell holds 1.11 s and 2.04 p electrons, of which the p orbital along the axis of Vzz holds 0.66 electrons, and the two across it 0.69 each on average. These counts move charge from anions to cations, so they compare only between sites with like neighbours, and to about 0.03 electron. In our tests an imbalance of under 0.2 electron followed the gradient poorly. In a few test crystals an s electron was worth about +3.6 mm/s of shift, and a p electron −0.4."]}, "run_times": {"this_property": ["r²SCAN single point with electric field gradients (48 atoms, 54 k-points): 45 s on 16 vCPUs (AMD EPYC).", "r²SCAN single point (48 atoms, 54 k-points): 81 s on 16 vCPUs (Intel Xeon).", "Together these used 34 vCPU-minutes."]}}